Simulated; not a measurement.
{"material": "amorphous SiO₂/largely crystalline HfO₂ with an oxide layer of 75% V and 25% W", "family": "dipole layers between amorphous silica and largely crystalline hafnia", "design": {"dopant": "W", "codopant": "V", "share": 75}, "added_cations_1e14_per_cm2": {"V": 5.44, "W": 1.81}, "method": "Learned potentials made this structure. NEP89 quenched the two films, and PET-MAD relaxed them, and then, with every mass set to 25 u, melted the middle of the stack at 5000 K, held it at 3200 K for 4.5 ps, cooled it to 1400 K in 9 ps and then to 100 K, and relaxed it. r²SCAN at 500 eV (PAW, Γ point, dipole correction) then relaxed it for up to 12 steps, towards 0.12 eV/Å. Atoms tagged 0 stayed where the potentials put them, and those tagged 2 moved as one body. The undoped stacks' and crystalline oxides' values were calculated beforehand in the DFT code, with the same PAW files. A threshold shift is the vacuum step of a blank, which is the same stack with a layer of HfO₂, less this stack's.", "check_against_measurements": "This method missed its check: for six elements, differences between mean shifts were 0.32 V off, where 0.25 was allowed and predicting no change gives 0.44. That supports a large change's direction, and not its size. The other quantities are unchecked. No measured shift was compared for V. No measured shift was compared for W.", "limits": "There is no silicon channel, gate metal or fixed charge, and the layer was put at the interface by hand. The potentials have no explicit long-range electrostatics. PET-MAD's energies favour large dipoles more than r²SCAN's do, so it probably exaggerates differences between layers. The slab's free faces can set its gap. The melt's height is fixed by an assumed volume for each oxide, which the added thickness mostly repeats.", "note": "This is one small glass. Its step scatters from glass to glass by 0.6 to 1.2 V, depending on the layer, so only the mean of many is a prediction. A state's shares are as the DFT code divides it among the atoms, and another division would give other shares.", "zero_of_the_shifts": "The blank only adds HfO₂ to HfO₂, which should shift nothing, yet its vacuum step lies 0.26 ± 0.05 V from that of the stack with no layer, for an unknown cause. So the zero of these shifts is unsure by about that much, and those from the blank were mostly more negative than the measured ones. This layer's mean shift is negative from the blank and positive from the stack with no layer, so the calculation doesn't show which way it moves a threshold.", "threshold_shift_of_all_cells_V": {"mean": -0.19, "standard_error": 0.072, "cells": 119, "mean_from_the_stack_with_no_layer": 0.081}, "r2SCAN": {"vacuum_step_hafnia_less_silica_eV": -1.976, "slab_gap_eV": 2.081, "highest_filled_state_shares": {"O": 0.94, "Si": 0.01, "Hf": 0.03, "W": 0.0, "V": 0.02}, "lowest_empty_state_shares": {"O": 0.23, "Si": 0.0, "Hf": 0.03, "W": 0.0, "V": 0.74}, "threshold_shift_V": 0.28, "largest_force_left_eV_per_angstrom": 0.111, "dopants": {"V": {"effective_coordination_number": 3.74, "oxygen_bond_angstrom": 1.71, "share_of_its_oxygens_on_Si": 0.17, "share_of_its_oxygens_on_Hf": 0.46}, "W": {"effective_coordination_number": 4.64, "oxygen_bond_angstrom": 1.834, "share_of_its_oxygens_on_Si": 0.3, "share_of_its_oxygens_on_Hf": 0.3}}, "Si_O_Si_bridges": 44, "oxygens_on_one_Si": 8, "O_O_bonds": 0}, "structure_from_the_learned_potentials": {"cell_angstrom": [10.5, 10.5, 30.0], "elements": "O O O O O Si Si O O O O O O O Si O O Si O O O Si Si Si Si O O Si O O O Si O Si O O O O O O O Si O O O Si O Si O O Si Si O O Si O Si O O Si Si O O O Si O Si O O Si O Si O O O O Hf Hf O Hf Hf O O O O O O O O Hf O O Hf Hf O Hf O Hf Hf O O O Hf O Hf Hf O Hf O Hf O O O O Hf O Hf Hf O Hf O Hf O Hf O O O O O O O O O O O O O O O Hf Hf Hf O O O O O W O V V W O O O O O O O O V V O O O O O O O O V O V", "tags": "00010000110000011110000101110100111110010010011010111110110100111001111021121221221111122221212221111121122211212212122211121112221211222121211211111111111111111111111111111", "positions_angstrom": [[8.595, 2.858, 5.158], [7.49, 2.323, 7.468], [4.572, 2.184, 7.753], [4.283, 6.276, 11.907], [8.938, 7.068, 8.41], [7.246, 3.088, 6.059], [4.482, 1.883, 6.163], [7.182, 4.684, 6.342], [5.533, 3.077, 12.505], [4.937, 0.058, 9.273], [0.291, 10.341, 7.823], [3.583, 8.041, 5.706], [9.866, 8.601, 6.116], [5.073, 6.066, 6.27], [10.054, 2.414, 5.76], [10.106, 4.6, 11.386], [1.755, 5.951, 11.907], [4.842, 1.677, 9.259], [3.533, 2.172, 10.081], [5.875, 2.416, 5.479], [7.478, 7.368, 6.308], [3.532, 6.531, 6.31], [8.811, 2.454, 8.39], [4.163, 7.896, 11.862], [6.568, 6.095, 6.845], [8.822, 3.766, 9.264], [2.57, 10.323, 10.37], [2.695, 1.26, 11.122], [2.935, 6.519, 7.831], [3.259, 4.861, 9.988], [10.207, 0.818, 5.422], [3.209, 9.513, 6.294], [1.208, 1.743, 11.49], [9.08, 8.45, 11.158], [0.232, 10.065, 17.076], [1.081, 10.097, 13.562], [8.976, 1.145, 9.302], [2.65, 5.409, 5.496], [6.499, 6.269, 8.466], [6.159, 2.16, 10.09], [4.184, 0.282, 5.918], [2.167, 3.931, 6.038], [0.94, 5.832, 9.426], [8.343, 9.506, 7.935], [10.048, 2.59, 7.37], [7.697, 6.732, 9.469], [3.534, 1.323, 12.546], [9.527, 10.202, 8.832], [7.795, 5.586, 10.595], [0.786, 3.398, 5.334], [3.151, 5.196, 11.59], [2.318, 9.159, 14.038], [9.897, 9.463, 10.202], [4.068, 8.256, 10.264], [0.455, 5.92, 10.984], [2.064, 4.099, 7.672], [3.656, 9.567, 9.418], [2.901, 8.543, 12.664], [1.741, 9.798, 5.698], [8.666, 4.249, 10.783], [8.673, 8.107, 7.14], [3.147, 9.31, 7.896], [10.046, 7.19, 11.338], [5.457, 8.397, 12.653], [4.091, 2.754, 13.159], [3.262, 2.797, 5.633], [2.335, 5.307, 8.743], [7.671, 8.066, 10.415], [6.814, 0.862, 12.46], [6.616, 2.297, 11.646], [6.848, 9.287, 14.335], [0.245, 10.005, 6.232], [3.924, 2.705, 24.775], [2.125, 0.572, 19.907], [4.765, 3.752, 18.823], [1.482, 2.705, 24.836], [8.87, 0.845, 20.667], [2.631, 4.454, 24.41], [9.131, 7.954, 22.821], [0.979, 9.667, 18.858], [0.043, 6.203, 23.311], [9.172, 9.709, 24.772], [4.964, 6.122, 21.175], [6.874, 6.415, 18.274], [1.395, 3.048, 18.595], [4.599, 9.691, 21.261], [10.254, 0.914, 19.183], [9.171, 2.708, 24.774], [6.73, 2.706, 24.829], [2.63, 0.954, 24.409], [6.411, 0.956, 23.01], [7.874, 6.254, 20.781], [7.877, 4.456, 24.403], [3.964, 4.435, 20.615], [1.482, 9.702, 24.834], [0.045, 2.706, 23.305], [9.134, 0.962, 22.818], [9.096, 0.565, 17.143], [3.892, 0.994, 20.759], [10.11, 8.069, 19.167], [2.622, 2.791, 20.875], [7.835, 2.73, 20.925], [2.63, 7.953, 24.411], [7.707, 1.201, 18.774], [0.972, 6.5, 19.32], [5.293, 6.206, 23.301], [6.407, 4.456, 23.012], [7.878, 7.955, 24.403], [7.752, 4.011, 18.746], [6.39, 2.613, 19.481], [3.883, 0.956, 22.824], [6.41, 7.54, 16.017], [6.731, 6.207, 24.827], [3.924, 9.708, 24.781], [6.423, 9.786, 18.601], [3.882, 7.96, 22.824], [4.025, 7.842, 20.547], [7.88, 0.956, 24.401], [1.159, 0.955, 23.02], [0.046, 9.704, 23.305], [4.192, 6.953, 14.743], [8.891, 4.619, 20.699], [5.253, 0.92, 19.304], [5.293, 2.706, 23.302], [5.16, 2.687, 21.186], [10.412, 6.176, 21.146], [10.394, 2.762, 21.05], [1.157, 4.457, 23.024], [1.484, 6.204, 24.842], [3.926, 6.206, 24.778], [1.82, 7.958, 15.028], [6.732, 9.707, 24.829], [10.077, 4.924, 18.916], [10.188, 9.741, 21.204], [9.128, 4.462, 22.819], [3.88, 4.46, 22.821], [9.172, 6.205, 24.783], [7.684, 9.644, 20.433], [1.159, 7.95, 23.022], [4.14, 3.575, 16.554], [5.292, 9.707, 23.306], [8.872, 8.007, 20.753], [5.772, 4.68, 16.429], [6.409, 7.957, 23.012], [3.9, 7.167, 17.315], [2.142, 8.188, 19.839], [3.146, 3.913, 12.546], [7.946, 10.44, 13.595], [2.751, 9.696, 17.692], [5.792, 7.512, 14.245], [0.565, 1.229, 13.094], [2.742, 6.724, 16.148], [1.302, 6.693, 17.333], [6.623, 6.249, 13.785], [8.478, 0.64, 15.184], [8.791, 9.087, 12.622], [8.007, 9.49, 17.508], [7.979, 3.133, 11.696], [4.246, 2.813, 14.744], [2.656, 5.671, 19.932], [3.697, 0.061, 16.622], [6.832, 6.056, 16.74], [5.325, 8.296, 19.222], [9.417, 2.752, 17.014], [8.552, 5.348, 16.425], [0.919, 2.253, 14.256], [3.5, 1.713, 17.055], [9.379, 1.094, 12.856], [2.757, 4.881, 16.06], [5.321, 10.212, 16.897], [1.21, 2.218, 19.92], [3.341, 10.068, 14.951], [9.042, 4.242, 17.626]]}, "structure_after_r2SCAN": {"cell_angstrom": [10.5, 10.5, 30.0], "elements": "O O O O O Si Si O O O O O O O Si O O Si O O O Si Si Si Si O O Si O O O Si O Si O O O O O O O Si O O O Si O Si O O Si Si O O Si O Si O O Si Si O O O Si O Si O O Si O Si O O O O Hf Hf O Hf Hf O O O O O O O O Hf O O Hf Hf O Hf O Hf Hf O O O Hf O Hf Hf O Hf O Hf O O O O Hf O Hf Hf O Hf O Hf O Hf O O O O O O O O O O O O O O O Hf Hf Hf O O O O O W O V V W O O O O O O O O V V O O O O O O O O V O V", "tags": "00010000110000011110000101110100111110010010011010111110110100111001111021121221221111122221212221111121122211212212122211121112221211222121211211111111111111111111111111111", "positions_angstrom": [[8.595, 2.858, 5.158], [7.49, 2.323, 7.468], [4.572, 2.184, 7.753], [4.312, 6.247, 11.876], [8.938, 7.068, 8.41], [7.246, 3.088, 6.059], [4.482, 1.883, 6.163], [7.182, 4.684, 6.342], [5.538, 3.085, 12.437], [4.967, 0.049, 9.26], [0.291, 10.341, 7.823], [3.583, 8.041, 5.706], [9.866, 8.601, 6.116], [5.073, 6.066, 6.27], [10.054, 2.414, 5.76], [10.128, 4.59, 11.377], [1.774, 5.951, 11.904], [4.866, 1.667, 9.244], [3.559, 2.161, 10.067], [5.875, 2.416, 5.479], [7.478, 7.368, 6.308], [3.532, 6.531, 6.31], [8.811, 2.454, 8.39], [4.224, 7.866, 11.802], [6.568, 6.095, 6.845], [8.82, 3.772, 9.258], [2.604, 10.298, 10.356], [2.713, 1.241, 11.086], [2.935, 6.519, 7.831], [3.253, 4.838, 9.984], [10.207, 0.818, 5.422], [3.209, 9.513, 6.294], [1.224, 1.725, 11.45], [9.094, 8.434, 11.141], [0.341, 9.986, 16.929], [1.125, 10.076, 13.5], [8.979, 1.146, 9.305], [2.65, 5.409, 5.496], [6.499, 6.269, 8.466], [6.193, 2.163, 10.048], [4.184, 0.282, 5.918], [2.167, 3.931, 6.038], [0.948, 5.841, 9.426], [8.343, 9.506, 7.935], [10.048, 2.59, 7.37], [7.7, 6.73, 9.464], [3.547, 1.308, 12.507], [9.527, 10.202, 8.832], [7.814, 5.591, 10.595], [0.786, 3.398, 5.334], [3.16, 5.182, 11.58], [2.372, 9.146, 13.963], [9.906, 9.456, 10.195], [4.122, 8.229, 10.212], [0.472, 5.913, 10.982], [2.064, 4.099, 7.672], [3.69, 9.553, 9.399], [2.977, 8.538, 12.6], [1.741, 9.798, 5.698], [8.683, 4.253, 10.777], [8.673, 8.107, 7.14], [3.147, 9.31, 7.896], [10.061, 7.18, 11.333], [5.541, 8.356, 12.562], [4.113, 2.732, 13.108], [3.262, 2.797, 5.633], [2.335, 5.307, 8.743], [7.68, 8.064, 10.41], [6.819, 0.86, 12.404], [6.637, 2.301, 11.605], [6.853, 9.281, 14.283], [0.245, 10.005, 6.232], [3.994, 2.57, 24.644], [2.221, 0.449, 19.764], [4.874, 3.648, 18.706], [1.552, 2.569, 24.705], [8.953, 0.709, 20.541], [2.702, 4.319, 24.279], [9.202, 7.818, 22.69], [1.092, 9.548, 18.693], [0.113, 6.068, 23.18], [9.242, 9.574, 24.641], [5.052, 5.99, 21.052], [7.018, 6.299, 18.136], [1.443, 2.926, 18.461], [4.667, 9.558, 21.132], [10.353, 0.785, 19.073], [9.242, 2.573, 24.643], [6.8, 2.571, 24.698], [2.701, 0.818, 24.278], [6.482, 0.821, 22.88], [7.974, 6.122, 20.646], [7.948, 4.32, 24.272], [4.052, 4.314, 20.485], [1.552, 9.567, 24.703], [0.115, 2.57, 23.174], [9.204, 0.827, 22.687], [9.192, 0.466, 17.027], [3.979, 0.861, 20.622], [10.214, 7.96, 19.039], [2.708, 2.662, 20.728], [7.914, 2.592, 20.816], [2.701, 7.817, 24.28], [7.805, 1.083, 18.647], [1.072, 6.393, 19.184], [5.363, 6.071, 23.17], [6.477, 4.321, 22.881], [7.948, 7.82, 24.272], [7.858, 3.882, 18.633], [6.486, 2.487, 19.364], [3.954, 0.821, 22.693], [6.511, 7.476, 15.927], [6.801, 6.071, 24.696], [3.994, 9.573, 24.65], [6.525, 9.664, 18.448], [3.953, 7.825, 22.693], [4.127, 7.706, 20.401], [7.951, 0.821, 24.27], [1.23, 0.82, 22.889], [0.117, 9.568, 23.174], [4.286, 6.923, 14.648], [8.984, 4.493, 20.561], [5.36, 0.788, 19.197], [5.364, 2.57, 23.171], [5.244, 2.561, 21.058], [10.503, 6.056, 21.017], [10.483, 2.635, 20.922], [1.228, 4.321, 22.893], [1.554, 6.068, 24.711], [3.997, 6.071, 24.647], [1.909, 7.935, 14.951], [6.802, 9.571, 24.698], [10.172, 4.828, 18.78], [10.264, 9.612, 21.091], [9.199, 4.326, 22.688], [3.95, 4.325, 22.69], [9.242, 6.07, 24.652], [7.781, 9.513, 20.304], [1.23, 7.815, 22.892], [4.236, 3.521, 16.472], [5.363, 9.572, 23.175], [8.972, 7.876, 20.616], [5.886, 4.588, 16.3], [6.479, 7.822, 22.881], [4.006, 7.099, 17.214], [2.248, 8.07, 19.693], [3.156, 3.911, 12.557], [7.951, 10.43, 13.534], [2.863, 9.604, 17.549], [5.891, 7.474, 14.147], [0.575, 1.201, 13.041], [2.86, 6.679, 16.029], [1.41, 6.621, 17.216], [6.727, 6.213, 13.686], [8.484, 0.628, 15.123], [8.807, 9.059, 12.611], [8.14, 9.369, 17.405], [7.994, 3.138, 11.688], [4.315, 2.718, 14.689], [2.757, 5.551, 19.789], [3.808, 0.015, 16.514], [6.95, 5.965, 16.594], [5.453, 8.17, 19.114], [9.516, 2.656, 16.905], [8.656, 5.228, 16.271], [0.923, 2.241, 14.188], [3.617, 1.647, 17.003], [9.388, 1.069, 12.801], [2.889, 4.835, 15.934], [5.434, 10.135, 16.765], [1.291, 2.086, 19.789], [3.405, 10.071, 14.85], [9.134, 4.146, 17.496]]}, "run_times": ["melt and quench of 2 cells with the learned potential PET-MAD, 64 runs (173 atoms): 3,516 to 6,441 s each on 4 vCPUs (AMD EPYC).", "r²SCAN relaxation, 128 runs (173 atoms): 107 to 1,546 s each on 16 vCPUs (AMD EPYC, Intel Xeon).", "HSE06 single point, 4 runs (173 atoms): 647 to 3,188 s each on 16 vCPUs (AMD EPYC, Intel Xeon)."]}